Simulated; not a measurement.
{"formula": "Cu5O2(AsO4)2", "space_group": "P-1", "property": "effective masses", "method": {"name": "r²SCAN without spin–orbit coupling or phonons, as the bare bands' conductivity masses, averaged over each edge's carriers at 300 K", "program": "The DFT code and BoltzTraP2 26.3.1", "known_error": "We have no test on magnets or on bands as narrow as its electrons' and holes', whose masses depend strongly on the functional, and whose real carriers often hop as small polarons."}, "notes": ["A carrier's mass is the harmonic mean over directions.", "The distance to the next band is the least at one k-point, among the states within 0.1 eV of the edge.", "The moments are held in their order, which a real crystal may have lost at 300 K. Another order, even of nearly the same energy, can halve or double a heavy mass.", "Values are capped at 50 mₑ. A heavier mass is only rough, and the interpolation's noise can make it far too light.", "The remaining notes are on the crystal's structure and ground state.", "r²SCAN can choose the wrong magnetic order, or give one to a crystal that really has none."], "caution": "Some of these results are doubtful; see the notes after them.", "values": {"electron_mass_mₑ": 3.2, "electron_masses_by_direction_mₑ": {"at 31° from c": 2.1, "at 40° from the normal to the ac plane": 3.1, "at 20° from the normal to the bc plane": 6.8}, "electron_density_of_states_mass_mₑ": 3.0, "effective_density_of_conduction_states_at_300_K_per_cm3": 1.3e+20, "distance_to_the_next_conduction_band_of_its_spin_eV": 0.16, "hole_mass_mₑ": 5.1, "hole_masses_by_direction_mₑ": {"at 24° from c": 2.7, "at 48° from a": 4.7, "at 37° from the normal to the bc plane": "over 50"}, "hole_density_of_states_mass_mₑ": 5.8, "effective_density_of_valence_states_at_300_K_per_cm3": 3.5e+20, "distance_to_the_next_valence_band_of_its_spin_eV": 0.31}, "structure": {"cell": {"a": 5.133, "b": 6.236, "c": 6.3, "alpha": 100.51, "beta": 96.12, "gamma": 95.13}, "sites": [["Cu", "1a", 0, 0, 0], ["Cu", "2i", 0.1396, 0.6632, 0.2206], ["Cu", "2i", 0.2586, 0.1238, 0.5563], ["As", "2i", 0.4088, 0.6636, 0.7716], ["O", "2i", 0.0174, 0.9424, 0.2849], ["O", "2i", 0.1962, 0.436, 0.6655], ["O", "2i", 0.2838, 0.3902, 0.1508], ["O", "2i", 0.2924, 0.8079, 0.9912], ["O", "2i", 0.4215, 0.8164, 0.5723]], "relaxed_in": "r²SCAN", "starting_structure": "a calculated one from the Materials Project"}, "ground_state": {"method": "r²SCAN", "program": "dft", "energy_above_hull_meV_per_atom": 15, "magnetic_order": "antiferromagnetic"}, "notes_on_the_results": {"notes": ["Holes: 2.74 mₑ at 24° from c, 4.65 at 48° from a and 190 at 37° from the normal to the bc plane, with a harmonic mean of 5.12. Their density-of-states mass, with all bands and valleys, is 5.77 mₑ. At the edge's own wavevector, the next band of its spin lies 0.48 eV lower. Among the states within 0.1 eV of the edge, that vertical distance falls to about 0.31 eV.", "The gap of these bands, 0.76 eV, is well under HSE06's, 3.08, but HSE06 can overstate the gaps of such compounds, so either may be the nearer.", "The magnetic cell is twice as large as the crystal's primitive cell. That folds the bands, so the next band can be the same one, brought from another wavevector.", "The remaining notes are on the crystal's structure and ground state.", "Without a U, the gap in r²SCAN of a compound with moments on an open d shell can be several times too narrow."]}, "run_times": {"this_property": ["r²SCAN single point with band energies, 7 runs (34 atoms, 120 k-points, spin-polarised): from 50 s (bands at 82 k-points) to 92 s (bands at 160 k-points) on 16 vCPUs (AMD EPYC), summing to 8.9 min.", "BoltzTraP2, band interpolation and Boltzmann transport (34 atoms, 14 bands, 346 irreducible k-points): 4 s on 4 vCPUs (AMD EPYC).", "Together these used 2.4 vCPU-hours."]}}